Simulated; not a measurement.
{"formula": "AcInO2Se", "space_group": "P2_1/m", "property": "refractive index and optical absorption", "method": {"name": "r²SCAN by independent particles, moved to HSE06's gap, without excitons, local fields, phonons or spin–orbit coupling", "program": "dft", "known_error": "In our tests on 54 crystals with direct gaps over 1.2 eV, it missed the refractive index measured below the gap by 3% on average, while Abbe numbers were about a quarter too high, and absorption near the edge was often only half the measured."}, "notes": ["The onsets share the error of HSE06's gap. In our tests on 150 semiconductors to which it gave 1 to 4 eV, HSE06 missed the measured gap by 0.3 eV on average, and was up to about 1 eV too narrow in ionic ones.", "The remaining notes are on the crystal's structure and ground state.", "The gap of an oxide of Zn, Cd, In or tetravalent Sn in r²SCAN is often half the real one."], "caution": "Some of these results are doubtful; see the notes after them.", "values": {"refractive_index_at_long_wavelengths": 2.1, "electronic_permittivity": 4.39, "refractive_index_at_589_nm": 2.18, "refractive_index_at_589_nm_by_polarisation": {"at 20° from c": 2.11, "along b": 2.12, "at 23° from a": 2.31}, "birefringence_at_long_wavelengths": 0.177, "birefringence_at_589_nm": 0.204, "abbe_number": null, "onset_of_direct_absorption_at_1_per_μm_eV": 2.87, "onset_above_band_gap_eV": 0.3, "onset_of_direct_absorption_at_10_per_μm_eV": 4.08, "direct_absorption_at_589_nm_per_μm": 0, "efficiency_of_an_ideal_solar_cell_0.5_μm_thick_by_direct_absorption_percent": 6.2}, "structure": {"cell": {"a": 6.812, "b": 4.307, "c": 7.854, "beta": 93.58}, "sites": [["In", "2e", 0.1014, 0.25, 0.1403], ["Ac", "2e", 0.2182, 0.25, 0.6195], ["O", "2e", 0.0112, 0.25, 0.8805], ["O", "2e", 0.9572, 0.25, 0.3742], ["Se", "2e", 0.4527, 0.25, 0.2624]], "relaxed_in": "r²SCAN", "starting_structure": "a calculated one from the Alexandria database"}, "ground_state": {"method": "r²SCAN", "program": "dft", "energy_above_hull_meV_per_atom": 55, "magnetic_order": "none"}, "notes_on_the_results": {"notes": ["Every transition is moved up by 0.57 eV, which makes the least direct gap 2.68 eV, as in HSE06. The band gap in HSE06 is 2.56 eV, and without phonons nothing is absorbed between the two.", "The transition across r²SCAN's least direct gap, at Γ, is weak: its Kane energy 2|p|²/m is 0.86 eV, as a mean over polarisations. The first transition at that point whose mean Kane energy is 1 eV or more lies 0.21 eV higher.", "Some polarisation reaches 1 per μm at 2.70 eV, and at 3.51 eV all of them do, a spread of 0.81 eV. The first polarisation lies along b and the last at 15° from a, 90° apart.", "Up to 10 eV, the mean ε₂, smoothed by 0.1 eV, has peaks of 5.4 at 6.2 eV and 5.2 at 8.3 eV.", "The mean index rises by 0.0807 from 656 to 486 nm, for an Abbe number of 14.7, which doesn't count, since the crystal absorbs at or near those wavelengths.", "Sunlight (AM1.5G) offers 5.5 mA/cm² above the band gap of 2.56 eV, of which a film 500 nm thick on a mirror, with no reflection at its front, absorbs 3.0 by direct transitions. With only the radiative loss of a perfect absorber with that gap, a film's efficiency would be 6.2%.", "Spin–orbit coupling, which is left out, narrows the least direct gap by 0.07 eV, and may move the onsets by as much."]}, "run_times": {"this_property": ["HSE06 single point with band energies (10 atoms, 48 k-points, bands at 3 k-points): 13 s on 16 vCPUs (AMD EPYC).", "r²SCAN single point with independent-particle optics, 2 runs (10 atoms, 80 k-points): 26 s (1 k-point for the optics, 42 empty bands) and 14 min (68 empty bands, k·p interpolation between the k-points) on 4 vCPUs (Intel Xeon).", "Together these used 61 vCPU-minutes."]}}